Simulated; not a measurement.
{"material": "amorphous SiO₂/largely crystalline HfO₂ with an oxide layer of 75% Te and 25% La", "family": "dipole layers between amorphous silica and largely crystalline hafnia", "design": {"dopant": "Te", "codopant": "La", "share": 25}, "added_cations_1e14_per_cm2": {"La": 1.81, "Te": 5.44}, "method": "Learned potentials made this structure. NEP89 quenched the two films, and PET-MAD relaxed them, and then, with every mass set to 25 u, melted the middle of the stack at 5000 K, held it at 3200 K for 4.5 ps, cooled it to 1400 K in 9 ps and then to 100 K, and relaxed it. r²SCAN at 500 eV (PAW, Γ point, dipole correction) then relaxed it for up to 12 steps, towards 0.12 eV/Å. Atoms tagged 0 stayed where the potentials put them, and those tagged 2 moved as one body. The undoped stacks' and crystalline oxides' values were calculated beforehand in the DFT code, with the same PAW files. A threshold shift is the vacuum step of a blank, which is the same stack with a layer of HfO₂, less this stack's.", "check_against_measurements": "This method missed its check: for six elements, differences between mean shifts were 0.32 V off, where 0.25 was allowed and predicting no change gives 0.44. That supports a large change's direction, and not its size. The other quantities are unchecked. No measured shift was compared for Te.", "limits": "There is no silicon channel, gate metal or fixed charge, and the layer was put at the interface by hand. The potentials have no explicit long-range electrostatics. PET-MAD's energies favour large dipoles more than r²SCAN's do, so it probably exaggerates differences between layers. The slab's free faces can set its gap. The melt's height is fixed by an assumed volume for each oxide, which the added thickness mostly repeats.", "note": "This is one small glass. Its step scatters from glass to glass by 0.6 to 1.2 V, depending on the layer, so only the mean of many is a prediction. A state's shares are as the DFT code divides it among the atoms, and another division would give other shares.", "zero_of_the_shifts": "The blank only adds HfO₂ to HfO₂, which should shift nothing, yet its vacuum step lies 0.26 ± 0.05 V from that of the stack with no layer, for an unknown cause. So the zero of these shifts is unsure by about that much, and those from the blank were mostly more negative than the measured ones.", "threshold_shift_of_all_cells_V": {"mean": -0.716, "standard_error": 0.081, "cells": 128, "mean_from_the_stack_with_no_layer": -0.451}, "r2SCAN": {"vacuum_step_hafnia_less_silica_eV": -1.095, "slab_gap_eV": 3.785, "highest_filled_state_shares": {"O": 0.81, "Si": 0.01, "Hf": 0.01, "Te": 0.16, "La": 0.01}, "lowest_empty_state_shares": {"O": 0.42, "Si": 0.0, "Hf": 0.08, "Te": 0.48, "La": 0.02}, "threshold_shift_V": -0.746, "largest_force_left_eV_per_angstrom": 0.11, "dopants": {"La": {"effective_coordination_number": 6.23, "oxygen_bond_angstrom": 2.455, "share_of_its_oxygens_on_Si": 0.2, "share_of_its_oxygens_on_Hf": 0.3}, "Te": {"effective_coordination_number": 3.07, "oxygen_bond_angstrom": 1.898, "share_of_its_oxygens_on_Si": 0.11, "share_of_its_oxygens_on_Hf": 0.5}}, "Si_O_Si_bridges": 46, "oxygens_on_one_Si": 4, "O_O_bonds": 0}, "structure_from_the_learned_potentials": {"cell_angstrom": [10.5, 10.5, 30.0], "elements": "O Si O Si O O Si Si O Si O Si O O O O Si O O O O Si Si O O O Si O O O O O Si O O O O Si O O O O Si O O Si Si Si O O O Si O O Si O O O O O O Si Si O O O O O Si Si Si Si O Hf O O Hf O O O Hf Hf O O O Hf O Hf O Hf O O Hf O O O O Hf O O O O O Hf Hf O O Hf Hf O O Hf Hf O Hf O O Hf O O O O O O O O Hf O Hf O Hf O O O O O O Hf O O O Hf Hf Hf O O Te La O O O Te Te O Te O O O O O La Te O O Te O O", "tags": "00111000011111000101011110011001010101110110101111110011011000000000001111222222211212111121222212111111212122222222212111122221112212121111211111111111111111111111111", "positions_angstrom": [[10.264, 2.8, 5.378], [2.263, 7.018, 6.922], [4.238, 5.649, 12.539], [7.19, 0.34, 12.145], [4.226, 7.243, 10.509], [3.798, 2.827, 8.167], [10.419, 5.594, 7.418], [8.931, 3.667, 5.887], [3.517, 6.931, 5.919], [4.937, 6.967, 11.94], [5.391, 1.766, 9.897], [3.94, 2.504, 9.758], [7.85, 4.345, 11.595], [4.68, 9.784, 10.509], [2.628, 7.058, 8.503], [5.298, 7.05, 7.743], [6.586, 6.3, 8.335], [8.051, 9.822, 13.067], [7.691, 7.498, 8.4], [8.841, 6.519, 10.513], [1.378, 5.684, 6.739], [0.391, 2.19, 13.409], [4.507, 9.785, 12.129], [9.07, 2.596, 9.904], [0.721, 0.16, 10.954], [4.754, 1.205, 6.226], [3.985, 2.627, 6.563], [7.158, 10.41, 10.559], [1.772, 1.91, 12.641], [5.816, 10.239, 8.196], [1.142, 0.468, 6.008], [4.716, 8.322, 12.805], [9.658, 3.0, 8.448], [3.003, 10.264, 12.364], [2.437, 2.69, 6.014], [2.066, 4.406, 12.984], [10.167, 6.987, 8.194], [7.49, 5.791, 11.013], [3.771, 3.755, 10.772], [0.458, 2.952, 14.807], [7.506, 3.908, 5.1], [1.678, 8.344, 10.476], [5.78, 0.185, 9.74], [3.308, 9.922, 7.318], [9.994, 3.106, 12.378], [5.055, 7.336, 6.156], [0.642, 9.452, 9.89], [9.069, 7.512, 9.255], [6.484, 5.57, 9.756], [7.766, 1.834, 12.149], [9.616, 8.909, 9.82], [3.019, 4.804, 11.798], [1.452, 8.335, 6.414], [1.031, 9.946, 8.415], [2.664, 7.127, 10.08], [2.814, 1.438, 10.224], [5.306, 8.948, 5.932], [2.137, 5.797, 10.822], [6.544, 6.723, 11.953], [5.923, 6.235, 5.29], [10.247, 4.506, 8.6], [1.723, 9.815, 6.993], [6.281, 4.722, 5.862], [6.855, 5.044, 7.351], [4.933, 3.802, 5.934], [8.547, 2.899, 7.269], [9.44, 5.187, 6.196], [0.447, 2.175, 7.863], [0.943, 2.064, 6.293], [4.836, 10.209, 6.891], [2.09, 0.813, 11.529], [8.673, 2.958, 11.454], [4.173, 5.535, 17.27], [4.103, 4.41, 19.035], [0.59, 6.384, 24.836], [0.584, 8.826, 24.898], [9.339, 2.438, 24.475], [2.335, 6.433, 22.878], [4.085, 6.383, 24.835], [2.336, 1.186, 22.894], [2.335, 7.679, 24.467], [4.023, 9.347, 19.57], [0.497, 2.517, 20.93], [9.336, 9.158, 23.085], [5.722, 3.989, 15.375], [5.838, 2.438, 24.475], [3.799, 0.073, 21.098], [7.644, 9.334, 19.613], [8.852, 6.61, 13.351], [2.354, 6.68, 20.777], [5.833, 6.437, 22.877], [8.644, 2.621, 19.598], [0.588, 5.021, 23.359], [2.336, 3.904, 23.078], [7.587, 8.826, 24.9], [0.587, 3.583, 24.894], [0.706, 2.746, 17.955], [9.336, 7.682, 24.468], [4.038, 5.302, 21.103], [7.59, 7.773, 21.057], [1.23, 7.567, 14.736], [8.522, 4.416, 14.751], [2.803, 2.982, 19.883], [9.309, 6.595, 20.824], [4.086, 10.272, 23.376], [0.625, 10.453, 21.202], [9.339, 6.434, 22.881], [0.832, 3.97, 19.577], [7.588, 10.274, 23.378], [5.838, 3.908, 23.08], [7.588, 1.141, 24.853], [2.337, 2.436, 24.476], [0.586, 10.273, 23.376], [9.34, 3.904, 23.076], [7.59, 5.02, 23.357], [0.59, 1.139, 24.852], [4.085, 8.824, 24.896], [9.382, 1.202, 20.771], [4.088, 1.138, 24.851], [7.734, 0.015, 21.209], [4.052, 7.856, 21.072], [2.24, 5.411, 19.164], [0.666, 5.283, 21.274], [5.838, 9.162, 23.088], [7.59, 3.583, 24.89], [5.837, 1.19, 22.894], [5.836, 7.68, 24.467], [2.382, 9.683, 16.427], [0.455, 9.041, 19.26], [1.715, 0.314, 18.92], [4.086, 5.02, 23.359], [2.335, 9.159, 23.085], [7.679, 5.191, 21.169], [9.337, 1.185, 22.895], [5.815, 2.928, 19.012], [7.585, 6.386, 24.831], [5.843, 5.513, 19.315], [2.197, 1.32, 20.807], [4.313, 0.437, 18.286], [5.648, 0.297, 12.697], [4.086, 3.581, 24.892], [7.495, 4.194, 19.358], [9.332, 6.324, 17.42], [5.78, 6.818, 20.828], [6.98, 0.331, 18.372], [5.795, 8.455, 19.327], [7.519, 5.99, 14.506], [0.298, 5.412, 14.029], [9.628, 5.262, 19.284], [9.052, 7.84, 19.04], [0.114, 5.311, 16.447], [3.99, 4.285, 15.848], [2.029, 7.829, 16.376], [9.439, 10.368, 19.245], [5.702, 1.507, 17.638], [0.505, 7.77, 20.806], [2.42, 8.231, 19.199], [3.842, 3.006, 17.323], [10.293, 0.675, 13.609], [8.153, 7.063, 15.994], [9.212, 2.893, 16.427], [9.093, 10.174, 14.687], [8.058, 1.066, 15.311], [7.977, 4.707, 17.527], [1.638, 1.114, 17.095], [0.393, 7.971, 17.432], [10.421, 0.584, 16.604]]}, "structure_after_r2SCAN": {"cell_angstrom": [10.5, 10.5, 30.0], "elements": "O Si O Si O O Si Si O Si O Si O O O O Si O O O O Si Si O O O Si O O O O O Si O O O O Si O O O O Si O O Si Si Si O O O Si O O Si O O O O O O Si Si O O O O O Si Si Si Si O Hf O O Hf O O O Hf Hf O O O Hf O Hf O Hf O O Hf O O O O Hf O O O O O Hf Hf O O Hf Hf O O Hf Hf O Hf O O Hf O O O O O O O O Hf O Hf O Hf O O O O O O Hf O O O Hf Hf Hf O O Te La O O O Te Te O Te O O O O O La Te O O Te O O", "tags": "00111000011111000101011110011001010101110110101111110011011000000000001111222222211212111121222212111111212122222222212111122221112212121111211111111111111111111111111", "positions_angstrom": [[10.264, 2.8, 5.378], [2.263, 7.018, 6.922], [4.226, 5.64, 12.533], [7.221, 0.348, 12.123], [4.241, 7.244, 10.514], [3.798, 2.827, 8.167], [10.419, 5.594, 7.418], [8.931, 3.667, 5.887], [3.517, 6.931, 5.919], [4.937, 6.955, 11.951], [5.387, 1.775, 9.903], [3.931, 2.506, 9.762], [7.906, 4.376, 11.615], [4.706, 9.779, 10.519], [2.628, 7.058, 8.503], [5.298, 7.05, 7.743], [6.586, 6.3, 8.335], [8.139, 9.834, 12.991], [7.691, 7.498, 8.4], [8.827, 6.554, 10.537], [1.378, 5.684, 6.739], [0.425, 2.184, 13.418], [4.532, 9.78, 12.137], [9.076, 2.603, 9.91], [0.736, 0.154, 10.968], [4.754, 1.205, 6.226], [3.985, 2.627, 6.563], [7.175, 10.432, 10.537], [1.797, 1.932, 12.624], [5.816, 10.239, 8.196], [1.142, 0.468, 6.008], [4.708, 8.312, 12.813], [9.658, 3.0, 8.448], [3.034, 10.282, 12.382], [2.437, 2.69, 6.014], [2.012, 4.463, 12.998], [10.167, 6.987, 8.194], [7.483, 5.798, 11.018], [3.733, 3.741, 10.79], [0.458, 2.948, 14.818], [7.506, 3.908, 5.1], [1.696, 8.349, 10.482], [5.784, 0.198, 9.737], [3.308, 9.922, 7.318], [10.004, 3.078, 12.391], [5.055, 7.336, 6.156], [0.655, 9.453, 9.895], [9.072, 7.523, 9.256], [6.491, 5.566, 9.756], [7.749, 1.86, 12.147], [9.627, 8.917, 9.819], [2.988, 4.809, 11.81], [1.452, 8.335, 6.414], [1.031, 9.946, 8.415], [2.678, 7.13, 10.079], [2.826, 1.411, 10.214], [5.306, 8.948, 5.932], [2.144, 5.796, 10.8], [6.545, 6.706, 11.978], [5.923, 6.235, 5.29], [10.247, 4.506, 8.6], [1.723, 9.815, 6.993], [6.281, 4.722, 5.862], [6.855, 5.044, 7.351], [4.933, 3.802, 5.934], [8.547, 2.899, 7.269], [9.44, 5.187, 6.196], [0.447, 2.175, 7.863], [0.943, 2.064, 6.293], [4.836, 10.209, 6.891], [2.109, 0.81, 11.532], [8.687, 2.965, 11.462], [4.002, 5.269, 17.582], [3.991, 4.104, 19.322], [0.488, 6.049, 25.142], [0.482, 8.49, 25.203], [9.237, 2.102, 24.781], [2.233, 6.098, 23.183], [3.983, 6.047, 25.14], [2.234, 0.85, 23.199], [2.233, 7.344, 24.772], [3.972, 9.009, 19.912], [0.409, 2.178, 21.221], [9.234, 8.823, 23.39], [5.687, 3.865, 15.714], [5.736, 2.102, 24.781], [3.692, -0.263, 21.418], [7.548, 9.001, 19.927], [8.781, 6.715, 13.7], [2.254, 6.375, 21.093], [5.731, 6.102, 23.182], [8.508, 2.314, 20.014], [0.486, 4.685, 23.665], [2.234, 3.568, 23.384], [7.485, 8.49, 25.205], [0.485, 3.247, 25.2], [0.559, 2.545, 18.191], [9.234, 7.346, 24.774], [3.944, 4.968, 21.402], [7.504, 7.447, 21.373], [1.184, 7.419, 14.994], [8.418, 4.347, 14.815], [2.691, 2.656, 20.144], [9.212, 6.266, 21.126], [3.984, 9.937, 23.681], [0.539, 10.113, 21.495], [9.237, 6.098, 23.186], [0.724, 3.66, 19.894], [7.486, 9.938, 23.684], [5.736, 3.573, 23.386], [7.486, 0.805, 25.158], [2.235, 2.1, 24.781], [0.484, 9.937, 23.682], [9.238, 3.568, 23.382], [7.488, 4.684, 23.663], [0.488, 0.803, 25.158], [3.983, 8.489, 25.202], [9.276, 0.87, 21.089], [3.986, 0.803, 25.157], [7.633, -0.323, 21.523], [3.969, 7.511, 21.389], [2.135, 5.112, 19.489], [0.551, 4.954, 21.582], [5.736, 8.827, 23.394], [7.488, 3.247, 25.196], [5.735, 0.854, 23.199], [5.734, 7.345, 24.772], [2.231, 9.486, 16.701], [0.352, 8.745, 19.59], [1.505, 0.084, 19.183], [3.984, 4.684, 23.664], [2.234, 8.823, 23.39], [7.578, 4.87, 21.449], [9.235, 0.849, 23.2], [5.735, 2.583, 19.289], [7.483, 6.05, 25.136], [5.753, 5.165, 19.6], [2.098, 0.996, 21.1], [4.182, 0.148, 18.659], [5.695, 0.262, 12.711], [3.984, 3.246, 25.197], [7.419, 3.875, 19.615], [9.227, 6.062, 17.689], [5.704, 6.463, 21.13], [6.829, -0.017, 18.704], [5.715, 8.085, 19.643], [7.427, 5.931, 14.706], [0.236, 5.371, 14.162], [9.541, 4.963, 19.553], [8.966, 7.523, 19.344], [-0.024, 5.139, 16.596], [3.939, 4.044, 16.14], [1.928, 7.642, 16.657], [9.32, 10.054, 19.552], [5.58, 1.164, 17.958], [0.406, 7.44, 21.113], [2.326, 7.978, 19.529], [3.801, 2.736, 17.576], [10.366, 0.657, 13.659], [7.941, 6.789, 16.354], [9.19, 2.78, 16.431], [9.132, 10.107, 14.635], [8.063, 0.943, 15.292], [7.958, 4.351, 17.78], [1.51, 0.909, 17.388], [0.302, 7.72, 17.717], [10.338, 0.46, 16.719]]}, "run_times": ["melt and quench of 2 cells with the learned potential PET-MAD, 64 runs (167 atoms): 2,096 to 5,328 s each on 4 vCPUs (AMD EPYC, Intel Xeon).", "r²SCAN relaxation, 128 runs (167 atoms): 142 to 1,165 s each on 16 vCPUs (AMD EPYC, Intel Xeon).", "HSE06 single point, 4 runs (167 atoms): 651 to 1,505 s each on 16 vCPUs (AMD EPYC, Intel Xeon)."]}